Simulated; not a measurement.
{"formula": "Ag4Au2Ga", "space_group": "Cmmm", "property": "electric field gradients and quadrupole couplings", "method": {"name": "r²SCAN", "program": "dft", "known_error": "These runs use's own PAW data, which differ from the ground state's."}, "notes": ["The gradients are for atoms at rest. Vzz is the tensor's principal value of largest size. A coupling is the size of eQVzz/h, for the isotope's tabulated quadrupole moment Q (Stone, IAEA, INDC(NDS)-0833, 2021). A site's number counts its element's sites in the structure's order.", "Spin–orbit coupling is left out, which can move the gradients at and beside Au. In our tests it moved some heavy elements' by next to nothing, and Bi's in Bi₂Se₃ by over half."], "caution": "Some of these results are doubtful; see the notes after them.", "structure": {"cell": {"a": 7.69, "b": 8.159, "c": 4.095}, "sites": [["Ag", "4e", 0.25, 0.25, 0], ["Ag", "4h", 0.3159, 0, 0.5], ["Au", "4j", 0, 0.2, 0.5], ["Ga", "2a", 0, 0, 0]], "relaxed_in": "r²SCAN", "starting_structure": "a calculated one from the Alexandria database"}, "values": {"sites": {"Ag1": {"Vzz_1e21_V_per_m2": 6.87, "asymmetry": 0.27}, "Ag2": {"Vzz_1e21_V_per_m2": 7.45, "asymmetry": 0.37}, "Au": {"Vzz_1e21_V_per_m2": -3.66, "asymmetry": 0.34, "Vzz_axis": "along a", "isotope": "197Au", "quadrupole_coupling_size_MHz": 48.4, "highest_NQR_line_MHz": 24.7}, "Ga": {"Vzz_1e21_V_per_m2": 6.17, "asymmetry": 0.21, "isotope": "69Ga", "quadrupole_coupling_size_MHz": 25.5, "highest_NQR_line_MHz": 12.8}}}, "ground_state": {"method": "r²SCAN", "program": "dft", "energy_above_hull_meV_per_atom": 84, "magnetic_order": "none"}, "notes_on_the_results": {"notes": ["By Löwdin's projections in the DFT code, Au's d orbitals hold 9.71 electrons, and dxy + dx²−y² − (dxz + dyz)/2 − dz² is −0.04, with z along the axis of Vzz. These counts move charge from anions to cations, so they compare only between sites with like neighbours, and to about 0.03 electron. A positive imbalance makes Vzz more positive, but uneven p orbitals, which aren't counted, often outweigh it.", "The gradient at Au is less sure than the known error says. Those of linear gold(I) were 11 to 38% too small, and those of square-planar gold(III) up to 1.9 mm/s off, most of all where the measured one is near zero.", "At Ag1, Ag2 and Ga, a coarser mesh of k-points may change the gradient by up to a quarter, or by 0.04 × 10²¹ V/m² where it is small."]}, "run_times": {"this_property": ["r²SCAN single point with electric field gradients (7 atoms, 3,146 k-points): 67 s on 4 vCPUs (Intel Xeon).", "r²SCAN single point with electric field gradients on a coarser k-mesh as a check (7 atoms, 1,458 k-points): 80 s on 4 vCPUs (Intel Xeon).", "r²SCAN single point (7 atoms, 700 k-points): 44 s on 4 vCPUs (Intel Xeon).", "Together these used 13 vCPU-minutes."]}}